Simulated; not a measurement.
{"series": "A molecule breaks one of a surface atom's bonds (the etchant: HCl; the surface: α-quartz SiO₂(0001) with 9.7 geminal silanols per nm²; the site: 1; the bond: to *O (a back bond); the atom's end groups: F₂; the atom's bonds to the solid: 2)", "what_changes": "the proton's relay", "about": "These values are gathered from the members' own records, and the series may have further members that aren't given here. A pair of members is compared in the methods that have both. The methods disagree on it if two put it in opposite orders, each by more than any stated margin, and it's otherwise too close to tell if one is within that margin. Signs are counted likewise. A percentage is null where the mean size is within the margin. Agreement between methods doesn't show that they're right.", "quantities": [{"quantity": "the adsorption energy, in eV", "methods_and_checks": [{"for": ["H₂O"], "about": "Plane-wave PAW DFT on slabs in VASP 6.6.1, with no zero-point terms. A learned potential proposed the structures, r²SCAN+rVV10 converged them, and any other method is a single point on those. Where 17 saddles from the same search were set against experiments, mostly for small molecules on silicon and metals, r²SCAN+rVV10's energy from the gas was off by 0.38 eV on average (70% of their mean size), and too low in 16. Against seven measured activation energies of eliminations from silanes, halodisilanes and germanes in the gas, r²SCAN+rVV10 with zero-point terms was off by 0.18 eV on average (8%), and missed our mark on the changes between like reactions (0.28 eV off, or about 100% of their mean size). On those molecules ωB97M-V (7%) and CCSD(T) (5%) met our marks. The highest step of one atom's removal didn't predict the measured activation energies of eight whole etches of Si and SiO₂, and missed our mark. Three of those, all by halogens or their atoms, had a stage for which no path to a stable product was found, and the other five were off by 0.8 eV on average (about 80%). These checks, and any counts of repeated searches, are from calculations in our DFT code, another code. The quickest 26 of 28 steps that were searched afresh in both codes had the same sort of outcome, though in one a search found only a part of the path. Their r²SCAN+rVV10 barriers and other energies differed by a mean 0.018 eV (under 2%), and by at most 0.05 eV but for two reaction energies (0.13 and 0.28 eV), whose searches probably found different products. The other 2 weren't compared. RPBE has no dispersion term, so can put a state that dispersion binds, as it does a large adsorbed molecule, far too high. The methods' agreement is therefore also counted without it."}, {"for": ["NH₃"], "about": "Plane-wave PAW DFT on slabs in VASP 6.6.1, with no zero-point terms. A learned potential proposed the structures, r²SCAN+rVV10 converged them, and any other method is a single point on those. Where 17 saddles from the same search were set against experiments, mostly for small molecules on silicon and metals, r²SCAN+rVV10's energy from the gas was off by 0.38 eV on average (70% of their mean size), and too low in 16. Against seven measured activation energies of eliminations from silanes, halodisilanes and germanes in the gas, r²SCAN+rVV10 with zero-point terms was off by 0.18 eV on average (8%), and missed our mark on the changes between like reactions (0.28 eV off, or about 100% of their mean size). On those molecules ωB97M-V (7%) and CCSD(T) (5%) met our marks. The highest step of one atom's removal didn't predict the measured activation energies of eight whole etches of Si and SiO₂, and missed our mark. Three of those, all by halogens or their atoms, had a stage for which no path to a stable product was found, and the other five were off by 0.8 eV on average (about 80%). These checks, and any counts of repeated searches, are from calculations in our DFT code, another code. The quickest 26 of 28 steps that were searched afresh in both codes had the same sort of outcome, though in one a search found only a part of the path. Their r²SCAN+rVV10 barriers and other energies differed by a mean 0.018 eV (under 2%), and by at most 0.05 eV but for two reaction energies (0.13 and 0.28 eV), whose searches probably found different products. The other 2 weren't compared. RPBE has no dispersion term, so can put a state that dispersion binds, as it does a large adsorbed molecule, far too high. The methods' agreement is therefore also counted without it. A value “on a cluster” is a hybrid's on the slab, corrected to the named method on a cluster that is cut from it, and so isn't independent of that hybrid's."}], "members": [{"member": "H₂O", "note": "In its adsorbed complex a proton is shared or has passed to a base.", "r²SCAN+rVV10": -1.24, "HSE06-D3(BJ)": -1.14, "rev-vdW-DF2": -1.12, "RPBE": -0.4}, {"member": "NH₃", "note": "Its own record lists a doubt. Its path starts with one bond already parted, for which no saddle was located. In its adsorbed complex a proton is shared or has passed to a base.", "r²SCAN+rVV10": -1.66, "CCSD(T) on a cluster": -1.35, "HSE06-D3(BJ)": -1.54, "rev-vdW-DF2": -1.51, "RPBE": -0.69, "ωB97M-V on a cluster": -1.45}], "agreement": {"margin": 0.03, "all methods but RPBE and CCSD(T) on a cluster and ωB97M-V on a cluster": {"on_each_member's_sign": {"agree": 2, "disagree": 0}, "on_each_pair's_order": {"agree": 1, "disagree": 0}}, "all methods": {"on_each_member's_sign": {"agree": 2, "disagree": 0}, "on_each_pair's_order": {"agree": 1, "disagree": 0}}, "HSE06-D3(BJ) against r²SCAN+rVV10": {"on_each_member's_sign": {"agree": 2, "disagree": 0}, "on_each_pair's_order": {"agree": 1, "disagree": 0}, "mean_difference": 0.11, "mean_absolute_difference_as_percent_of_the_mean_size": 7.6, "mean_absolute_difference_in_changes_between_members_as_percent_of_their_mean_size": 4.8}, "rev-vdW-DF2 against r²SCAN+rVV10": {"on_each_member's_sign": {"agree": 2, "disagree": 0}, "on_each_pair's_order": {"agree": 1, "disagree": 0}, "mean_difference": 0.135, "mean_absolute_difference_as_percent_of_the_mean_size": 9.3, "mean_absolute_difference_in_changes_between_members_as_percent_of_their_mean_size": 7.1}, "RPBE against r²SCAN+rVV10": {"on_each_member's_sign": {"agree": 2, "disagree": 0}, "on_each_pair's_order": {"agree": 1, "disagree": 0}, "mean_difference": 0.905, "mean_absolute_difference_as_percent_of_the_mean_size": 62.4, "mean_absolute_difference_in_changes_between_members_as_percent_of_their_mean_size": 31.0}}}, {"quantity": "the reaction energy, in eV", "methods_and_checks": [{"for": ["H₂O"], "about": "Plane-wave PAW DFT on slabs in VASP 6.6.1, with no zero-point terms. A learned potential proposed the structures, r²SCAN+rVV10 converged them, and any other method is a single point on those. Where 17 saddles from the same search were set against experiments, mostly for small molecules on silicon and metals, r²SCAN+rVV10's energy from the gas was off by 0.38 eV on average (70% of their mean size), and too low in 16. Against seven measured activation energies of eliminations from silanes, halodisilanes and germanes in the gas, r²SCAN+rVV10 with zero-point terms was off by 0.18 eV on average (8%), and missed our mark on the changes between like reactions (0.28 eV off, or about 100% of their mean size). On those molecules ωB97M-V (7%) and CCSD(T) (5%) met our marks. The highest step of one atom's removal didn't predict the measured activation energies of eight whole etches of Si and SiO₂, and missed our mark. Three of those, all by halogens or their atoms, had a stage for which no path to a stable product was found, and the other five were off by 0.8 eV on average (about 80%). These checks, and any counts of repeated searches, are from calculations in our DFT code, another code. The quickest 26 of 28 steps that were searched afresh in both codes had the same sort of outcome, though in one a search found only a part of the path. Their r²SCAN+rVV10 barriers and other energies differed by a mean 0.018 eV (under 2%), and by at most 0.05 eV but for two reaction energies (0.13 and 0.28 eV), whose searches probably found different products. The other 2 weren't compared. RPBE has no dispersion term, so can put a state that dispersion binds, as it does a large adsorbed molecule, far too high. The methods' agreement is therefore also counted without it. A relay comes back unchanged, so it can't change this energy. Any differences here only show which forms of the surface and the product each case's search found."}, {"for": ["NH₃"], "about": "Plane-wave PAW DFT on slabs in VASP 6.6.1, with no zero-point terms. A learned potential proposed the structures, r²SCAN+rVV10 converged them, and any other method is a single point on those. Where 17 saddles from the same search were set against experiments, mostly for small molecules on silicon and metals, r²SCAN+rVV10's energy from the gas was off by 0.38 eV on average (70% of their mean size), and too low in 16. Against seven measured activation energies of eliminations from silanes, halodisilanes and germanes in the gas, r²SCAN+rVV10 with zero-point terms was off by 0.18 eV on average (8%), and missed our mark on the changes between like reactions (0.28 eV off, or about 100% of their mean size). On those molecules ωB97M-V (7%) and CCSD(T) (5%) met our marks. The highest step of one atom's removal didn't predict the measured activation energies of eight whole etches of Si and SiO₂, and missed our mark. Three of those, all by halogens or their atoms, had a stage for which no path to a stable product was found, and the other five were off by 0.8 eV on average (about 80%). These checks, and any counts of repeated searches, are from calculations in our DFT code, another code. The quickest 26 of 28 steps that were searched afresh in both codes had the same sort of outcome, though in one a search found only a part of the path. Their r²SCAN+rVV10 barriers and other energies differed by a mean 0.018 eV (under 2%), and by at most 0.05 eV but for two reaction energies (0.13 and 0.28 eV), whose searches probably found different products. The other 2 weren't compared. RPBE has no dispersion term, so can put a state that dispersion binds, as it does a large adsorbed molecule, far too high. The methods' agreement is therefore also counted without it. A value “on a cluster” is a hybrid's on the slab, corrected to the named method on a cluster that is cut from it, and so isn't independent of that hybrid's. A relay comes back unchanged, so it can't change this energy. Any differences here only show which forms of the surface and the product each case's search found."}], "members": [{"member": "H₂O", "note": "In its adsorbed complex a proton is shared or has passed to a base. It's to the lowest product found. The path's own is +0.18 eV in r²SCAN+rVV10. r²SCAN+rVV10 chose that product, and in RPBE the record's other one is lower.", "r²SCAN+rVV10": 0.14, "HSE06-D3(BJ)": 0.21, "rev-vdW-DF2": 0.22}, {"member": "NH₃", "note": "Its own record lists a doubt. In its adsorbed complex a proton is shared or has passed to a base. It's to the lowest product found, which is at another bond or site than the path. The path's own is +0.58 eV in r²SCAN+rVV10.", "r²SCAN+rVV10": 0.14, "HSE06-D3(BJ)": 0.22, "rev-vdW-DF2": 0.22, "RPBE": 0.72}]}]}